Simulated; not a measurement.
{"formula": "Sr2Pd3CuSn4", "space_group": "P-4m2", "property": "electric field gradients and quadrupole couplings", "method": {"name": "r²SCAN", "program": "our DFT code", "known_error": "In our tests on 74 crystals, 83 quadrupole couplings of various elements lay typically 10% from the measured ones, and within 25% four times in five, though small ones can be far off."}, "notes": ["The gradients are for atoms at rest. Vzz is the tensor's principal value of largest size. A coupling is the size of eQVzz/h, for the isotope's tabulated quadrupole moment Q (Stone, IAEA, INDC(NDS)-0833, 2021). A site's number counts its element's sites in the structure's order.", "Spin–orbit coupling is left out, which can move the gradients at and beside Sn. In our tests it moved some heavy elements' by next to nothing, and Bi's in Bi₂Se₃ by over half."], "caution": "Some of these results are doubtful; see the notes after them.", "values": {"sites": {"Sr": {"Vzz_1e21_V_per_m2": 1.61, "asymmetry": 0.29, "isotope": "87Sr", "quadrupole_coupling_size_MHz": 11.9, "highest_NQR_line_MHz": 1.97}, "Pd1": {"Vzz_1e21_V_per_m2": 3.23, "asymmetry": 0.0, "isotope": "105Pd", "quadrupole_coupling_size_MHz": 51.6, "highest_NQR_line_MHz": 15.5}, "Pd2": {"Vzz_1e21_V_per_m2": -1.35, "asymmetry": 0.21, "isotope": "105Pd", "quadrupole_coupling_size_MHz": 21.6, "highest_NQR_line_MHz": 6.42}, "Cu": {"Vzz_1e21_V_per_m2": 0.58, "asymmetry": 0.0, "Vzz_axis": "along c", "isotope": "63Cu", "quadrupole_coupling_size_MHz": 3.1, "highest_NQR_line_MHz": 1.55}, "Sn1": {"Vzz_1e21_V_per_m2": -12.7, "asymmetry": 0.0}, "Sn2": {"Vzz_1e21_V_per_m2": -13.4, "asymmetry": 0.0}, "Sn3": {"Vzz_1e21_V_per_m2": 1.99, "asymmetry": 0.04}}}, "structure": {"cell": {"a": 4.616, "c": 10.808}, "sites": [["Sr", "2g", 0, 0.5, 0.243], ["Pd", "1a", 0, 0, 0], ["Pd", "2g", 0, 0.5, 0.6321], ["Cu", "1b", 0.5, 0.5, 0], ["Sn", "1c", 0.5, 0.5, 0.5], ["Sn", "1d", 0, 0, 0.5], ["Sn", "2g", 0, 0.5, 0.8799]], "relaxed_in": "r²SCAN", "starting_structure": "a calculated one from the Alexandria database"}, "ground_state": {"method": "r²SCAN", "program": "our DFT code", "energy_above_hull_meV_per_atom": 16, "magnetic_order": "none"}, "notes_on_the_results": {"notes": ["At Cu, a coarser mesh of k-points changes the gradient by 15%.", "By Löwdin's projections, Cu's d orbitals hold 9.74 electrons, and dxy + dx²−y² − (dxz + dyz)/2 − dz² is −0.01, with z along the axis of Vzz. These counts move charge from anions to cations, so they compare only between sites with like neighbours, and to about 0.03 electron. A positive imbalance makes Vzz more positive, but uneven p orbitals, which aren't counted, often outweigh it.", "The gradient at Pd1 and Pd2 is what is left of large parts that cancel. In our repeats of gradients over 0.3 × 10²¹ V/m² that passed our other checks, our DFT code's and VASP's sizes differed by over a quarter at 3 of 36 sites of Pd and 12 of 55 of Pt.", "At Sr, Pd1, Pd2, Sn1, Sn2 and Sn3, a coarser mesh of k-points may change the gradient by up to a quarter, or by 0.04 × 10²¹ V/m² where it is small."]}, "run_times": {"this_property": ["Our DFT code, r²SCAN single point with electric field gradients (10 atoms, 1,690 k-points): 31 s on 16 vCPUs (AMD EPYC).", "Our DFT code, r²SCAN single point with electric field gradients (10 atoms, 784 k-points): 57 s on 4 vCPUs (AMD EPYC).", "Our DFT code, r²SCAN single point (10 atoms, 384 k-points): 47 s on 4 vCPUs (AMD EPYC).", "Together these used 15 vCPU-minutes."]}}